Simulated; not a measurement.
{"formula": "LiBaNpF8", "space_group": "P1", "property": "relaxed structure and formation energy", "method": {"name": "r²SCAN+U (U = 1 eV on Np)", "program": "dft", "known_error": "On 18 oxides and halides of Np and Pu in our tests, each left out of the fit of its elements' energies, it missed measured formation enthalpies by 0.04 eV per atom on average, but, partly against estimated enthalpies, it put some halides 0.05 to 0.27 too low."}, "notes": ["A learned potential took the relaxation's first steps, and DFT finished it. No distortion of lower symmetry was looked for, except any that an order of spins or orbitals brings, so the crystal may be unstable against one.", "The values with spin–orbit coupling rest on a further run, with no atom moved and the spins started along c. All the others leave it out.", "The hull is built from a list of measured and predicted phases of these elements, in the same method. Most of those were relaxed by a learned potential and then loosely by DFT, which in a few left the potential's cell as it was.", "The energies of the metals with a U, and of O₂, F₂ and Cl₂, each have a shift that is fitted to measured formation enthalpies.", "In our tests on halides, partly against estimated enthalpies, the method favoured trivalent Np too much, by up to 0.25 eV per atom, which bears on the energy above the hull.", "A label such as F1 counts that element's sites, in the structure's order.", "The formation energy is relative to bcc Li, bcc Ba, Np's fitted energy and F₂'s fitted energy.", "Our list of phases has no other structure of this formula, so none was compared.", "The moments on neptunium are the spins alone, without the orbital moment, which opposes the spin and is usually as large or larger. The real moments on neptunium, and their order, may be quite different, or they may vanish.", "Neptunium has no stable isotope, so this crystal is radioactive.", "The formation energy isn't corrected for spin–orbit coupling.", "In our tests on NpO₂ and PuO₂, the gap in r²SCAN+U was 0.9 to 1.4 eV too narrow (against the measured gaps in McCleskey et al., J. Appl. Phys. 113, 013515, 2013).", "With spin–orbit coupling a gap in r²SCAN+U is usually too narrow, so it needn't be nearer the real one than the gap without.", "r²SCAN+U can choose the wrong magnetic order, or give one to a crystal that really has none."], "caution": "Some of these results are doubtful; see the notes after them.", "structure": {"cell": {"a": 5.268, "b": 5.589, "c": 6.524, "alpha": 107.86, "beta": 100.02, "gamma": 102.72}, "sites": [["Li", "1a", 0, 0, 0], ["Ba", "1a", 0.7362, 0.2845, 0.4677], ["Np", "1a", 0.3353, 0.5669, 0.0389], ["F", "1a", 0.0013, 0.204, 0.8177], ["F", "1a", 0.0549, 0.6889, 0.8245], ["F", "1a", 0.1074, 0.3825, 0.2285], ["F", "1a", 0.2453, 0.925, 0.2289], ["F", "1a", 0.4165, 0.4456, 0.7104], ["F", "1a", 0.5323, 0.2863, 0.0448], ["F", "1a", 0.611, 0.7124, 0.3782], ["F", "1a", 0.6785, 0.87, 0.0601]], "relaxed_in": "r²SCAN+U (U = 1 eV on Np)", "before_relaxation": {"source": "a calculated one, made by putting other elements into a structure from the Materials Project or the Crystallography Open Database and relaxing it with the learned potential PET-OMat", "space_group": "I-4", "cell": {"a": 5.353, "c": 12.569}, "sites": [["Li", "2a", 0, 0, 0], ["Ba", "2c", 0, 0.5, 0.25], ["Np", "2b", 0, 0, 0.5], ["F", "8g", 0.1502, 0.2088, 0.6342], ["F", "8g", 0.1852, 0.7259, 0.0646]]}}, "values": {"formation_energy_eV_per_atom": -3.65, "energy_above_hull_meV_per_atom": 9, "band_gap_eV": 1.66, "gap_is_direct": false, "least_direct_gap_eV": 1.71, "density_g_per_cm3": 5.14, "volume_Å3_per_atom": 15.66, "magnetic_order": "ferromagnetic", "kind_of_order_is_decided_in_this_method": false, "net_moment_μB_per_formula_unit": 2.0, "band_gap_with_spin_orbit_eV": 1.49, "dimensions_of_bonding": 3, "is_polar": true, "nearest_neighbours_Å": {"Li–F": 1.85, "Np–F": 2.07, "Ba–F": 2.62}, "neighbours": {"Li": "5 F at 1.85 to 2.08 Å [distorted LiF₅ square pyramid]", "Ba": "9 F at 2.62 to 2.96 Å [1 more F at 3.45 Å]", "Np": "8 F at 2.07 to 2.25 Å", "F1, F2, F3 and F4": "1 Li at 1.88 to 2.08 Å, 1 Np at 2.19 to 2.25 Å and 1 Ba at 2.66 to 2.77 Å", "F5 and F6": "1 Np at 2.07 to 2.19 Å and 1 Ba at 2.62 to 2.79 Å", "F7": "1 Np at 2.22 Å and 2 Ba at 2.81 and 2.96 Å", "F8": "1 Li at 1.85 Å, 1 Np at 2.14 Å and 1 Ba at 2.86 Å"}, "shortest_distances_of_other_pairs_Å": {"Li–Np": 3.18, "Li–Ba": 3.64, "Ba–Np": 3.96}, "lowest_mixture_of_other_formulas": [{"formula": "Ba3NpF10", "space_group": "Cmcm", "share_of_atoms": 0.424, "formation_energy_eV_per_atom": -4.156, "structure_is_by_analogy": true}, {"formula": "NpF6", "space_group": "Pnma", "share_of_atoms": 0.318, "formation_energy_eV_per_atom": -3.188, "structure_is_from": "the Materials Project"}, {"formula": "LiF", "space_group": "Fm-3m", "share_of_atoms": 0.151, "formation_energy_eV_per_atom": -3.182, "structure_is_from": "the Materials Project"}, {"formula": "LiNpF5", "space_group": "I4_1/a", "share_of_atoms": 0.106, "formation_energy_eV_per_atom": -3.762, "structure_is_from": "OQMD"}], "energy_above_that_mixture_meV_per_atom": 9}, "notes_on_the_results": {"notes": ["The lowest orders that were compared lie within 1 meV per magnetic atom of each other, so in this method the crystal would order only below about 10 K, if at all, unless other pairs of spins couple more strongly.", "The crystal's relaxation moved far from the starting structure.", "The crystal's relaxation began in space group I-4 with 11 atoms in the primitive cell, and didn't keep that symmetry.", "Through its 5 F, Li shares edges with 1 Ba and 2 Np, and corners with 3 Ba and 1 Np. Through its 9 F, Ba shares a face with 1 Np, edges with 1 Li and 2 Np, and corners with 3 Li, 2 Ba and 2 Np. Through its 8 F, Np shares a face with 1 Ba, edges with 2 Li and 2 Ba, and corners with 1 Li and 2 Ba.", "The magnetic order is undecided, since the lowest states are too close to rank with confidence.", "Occupations of the f shells' natural orbitals, out of 1 for each spin, with U = 1 eV on Np: Np, majority 0.99 × 2, 0.19, 0.16 × 2, 0.11, 0.10 and minority 0.13, 0.12, 0.10 × 3, 0.06, 0.05. These 5f orbitals are found without spin–orbit coupling, which would mix them, so the real states are combinations of them.", "The electrons with a U may settle in several states, and this is the lowest that a search found in this cell. The orbitals with a U have less symmetry than the starting structure, and the atoms were free to follow. An order of f orbitals can distort a crystal far more here than it really does.", "The band gap is indirect, from Γ to the zone-boundary point k = (0.5, −0.5, 0). Both edges of the gap belong to the majority spin. The least direct gap within one spin lies at the zone-boundary point k = (0, 0.5, −0.5). Here k is in the reciprocal axes of the conventional cell."]}, "run_times": {"relaxation_and_ground_state": ["r²SCAN+U single point, 12 runs (11 atoms): from 14 s (60 k-points, light settings) to 2.9 min (60 k-points, spin-polarised) on 4 vCPUs (Intel Xeon), summing to 20 min.", "r²SCAN+U single point, 14 runs (spin-polarised): from 12 s (11 atoms, 75 k-points) to 5.6 min (22 atoms, 147 k-points) on 16 vCPUs, summing to 19 min.", "r²SCAN+U search for the lowest filling of the orbitals, 3 runs (11 atoms, spin-polarised, light settings): from 44 s (18 k-points) to 2.8 min (16 k-points) on 4 vCPUs (Intel Xeon), summing to 4.5 min.", "r²SCAN+U relaxation, 4 runs (11 atoms, spin-polarised): from 71 s (60 k-points, 2 steps) to 17 min (75 k-points, 40 steps) on 16 vCPUs (Intel Xeon), summing to 27 min.", "r²SCAN+U single point with band energies, 2 runs (11 atoms, 294 k-points, spin-polarised): 1.8 min (bands at 205 k-points) and 1.9 min (bands at 69 k-points) on 16 vCPUs (Intel Xeon).", "r²SCAN+U single point with band energies (11 atoms, 45 k-points, bands at 17 k-points, spin-polarised): 82 s on 4 vCPUs (Intel Xeon).", "r²SCAN+U+SOC single point with band energies, 2 runs (11 atoms, 45 k-points): 2.3 min (bands at 17 k-points) and 6.3 min (with a search for the band edges over many further k-points) on 16 vCPUs.", "Together these used 17 vCPU-hours."]}}